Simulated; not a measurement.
{"formula": "LiAgTc2O8", "space_group": "P-3m1", "property": "refractive index and optical absorption", "method": {"name": "r²SCAN by independent particles, moved to HSE06's gap, without excitons, local fields, phonons or spin–orbit coupling", "program": "dft", "known_error": "In our tests on 54 crystals with direct gaps over 1.2 eV, it missed the refractive index measured below the gap by 3% on average, while Abbe numbers were about a quarter too high, and absorption near the edge was often only half the measured."}, "notes": ["The onsets share the error of HSE06's gap. In our tests on 25 oxides of early transition metals to which it gave 2 to 4 eV, HSE06 missed the measured gap, mostly an edge of absorption, by 0.4 eV on average, and was usually too wide.", "The remaining notes are on the crystal's structure and ground state.", "r²SCAN puts Cu's and Ag's filled d levels too high, so such a compound's gap is typically 0.8 to 1.5 eV too narrow, and can close."], "caution": "Some of these results are doubtful; see the notes after them.", "values": {"refractive_index_at_long_wavelengths": 2.1, "electronic_permittivity": 4.41, "refractive_index_at_589_nm": 2.19, "refractive_index_at_589_nm_by_polarisation": {"across c": 2.24, "along c": 2.09}, "birefringence_at_long_wavelengths": 0.108, "birefringence_at_589_nm": 0.153, "abbe_number": 15, "onset_of_direct_absorption_at_1_per_μm_eV": 3.65, "onset_above_band_gap_eV": 0.09, "onset_of_direct_absorption_at_10_per_μm_eV": 3.75, "direct_absorption_at_589_nm_per_μm": 0, "efficiency_of_an_ideal_solar_cell_0.5_μm_thick_by_direct_absorption_percent": 0.8}, "structure": {"cell": {"a": 5.75, "c": 6.16}, "sites": [["Li", "1a", 0, 0, 0], ["Ag", "1b", 0, 0, 0.5], ["Tc", "2d", "1/3", "2/3", 0.2941], ["O", "2d", "1/3", "2/3", 0.5701], ["O", "6i", 0.1688, 0.8312, 0.2076]], "relaxed_in": "r²SCAN", "starting_structure": "a calculated one from the Alexandria database"}, "ground_state": {"method": "r²SCAN", "program": "dft", "energy_above_hull_meV_per_atom": 31, "magnetic_order": "none"}, "notes_on_the_results": {"notes": ["Every transition is moved up by 1.13 eV, which makes the least direct gap 3.57 eV, as in HSE06. That is also its band gap, to within 0.02 eV.", "The transition across r²SCAN's least direct gap, at L, is forbidden or nearly so: its Kane energy 2|p|²/m is under 0.01 eV. The first transition at that point whose mean Kane energy is 1 eV or more lies 1.71 eV higher.", "The polarisations' onsets lie close together: their spread, from where one reaches 1 per μm to where all do, is 0.01 eV.", "Up to 11 eV, the mean ε₂, smoothed by 0.1 eV, has peaks of 5.4 at 4.1 eV, 7.5 at 5.6 eV, 5.4 at 7.9 eV and 6.5 at 9.2 eV.", "Spin–orbit coupling, which is left out, narrows the band gap by 0.06 eV, and may move the onsets by as much."]}, "run_times": {"this_property": ["HSE06 single point with band energies (12 atoms, 4×4×4 k-mesh, bands at 3 k-points): 25 s on 16 vCPUs (Intel Xeon).", "r²SCAN single point with independent-particle optics (12 atoms, 5×5×5 k-mesh, 98 bands, k·p interpolation between the k-points): 47 s on 4 vCPUs (Intel Xeon).", "r²SCAN single point with independent-particle optics (12 atoms, 5×5×5 k-mesh, 1 k-point for the optics, 28 empty bands): 17 s on 4 vCPUs (Intel Xeon).", "Together these used 11 vCPU-minutes."]}}